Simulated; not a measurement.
{"formula": "RbCuPdF5", "space_group": "Imma", "property": "surface energy and work function", "of": {"face": "(0 1 1)", "termination": "half a plane of Cu, with RbF2 at 1.06 Å beneath it as cut"}, "method": {"name": "r²SCAN on a slab", "program": "dft", "known_error": "In our r²SCAN tests on four faces of Fe and Ni, work functions were 0.25 to 1.0 eV too low, and Fe's mean surface energy matched measurement; other magnets' are untested."}, "notes": ["The slab was started in the crystal's magnetic order, and no other was tried at the face.", "The surface stress is rough: in our test on one face of a metal, it went from 0.8 to 1.9 N/m with the mesh and the thickness.", "The moments are sizes, for each element's outermost atoms, however deep those lie. Each is within a sphere whose radius is about 0.4 of its atom's shortest bond, so a change in that bond at the face changes the value by that alone.", "The cut leaves half of one plane on each side, and a face that ends in a whole plane can have very different values.", "The slab is bare and stoichiometric. A learned potential (PET-OMat) chose its cut and starting positions, from which r²SCAN relaxed it. A reconstruction may have been missed, and no other thickness was tried.", "The remaining notes are on the crystal's structure and ground state.", "r²SCAN can choose the wrong magnetic order, or give one to a crystal that really has none."], "caution": "Some of these results are doubtful; see the notes after them.", "values": {"surface_energy_J_per_m2": 0.52, "work_function_eV": 5.03, "tensile_surface_stress_averaged_over_directions_N_per_m": 0.2, "outer_atoms_move_out_from_slab_middle_A": {"Cu": -0.96}, "moment_within_spheres_of_topmost_atoms_μB": {"Cu": 0.33}, "their_moment_within_spheres_in_the_crystal_μB": {"Cu": 0.75}}, "structure": {"cell": {"a": 6.301, "b": 7.245, "c": 10.88}, "sites": [["Rb", "4e", 0, 0.25, 0.5807], ["Cu", "4a", 0, 0, 0], ["Pd", "4c", 0.25, 0.25, 0.25], ["F", "4e", 0, 0.25, 0.9446], ["F", "16j", 0.2444, 0.0584, 0.1208]], "relaxed_in": "r²SCAN", "starting_structure": "a calculated one from the Materials Cloud three-dimensional crystals database, as copied in the data set Massive Atomic Diversity", "slab": {"atoms": 64, "thickness_A": 12.1, "surface_cell": {"a": 7.26, "b": 11.49, "gamma": 98.9}}}, "ground_state": {"method": "r²SCAN", "program": "dft", "energy_above_hull_meV_per_atom": 16, "magnetic_order": "antiferromagnetic"}, "notes_on_the_results": {"notes": ["Relaxing moves Cu atoms by up to 1.1 Å, so the values are of a face that has rearranged, and may no longer end as it was cut.", "The cut breaks 9.7 Rb–F (2.79 Å) and 7.3 Cu–F (1.91 to 2.07 Å) bonds per nm², for the two new faces together.", "The remaining notes are on the crystal's structure and ground state.", "Without a U, the gap in r²SCAN of a compound with moments on an open d shell can be several times too narrow."]}, "run_times": {"this_property": ["The learned potential PET-OMat, first guess at the structure, which DFT may not use (32 atoms): 11 s on 4 vCPUs (Intel Xeon).", "The learned potential PET-OMat, screening and relaxations of candidate slabs, 4 runs: from 99 s (at most 96 atoms, 1 face) to 7.3 min (at most 96 atoms, 9 faces) on 16 vCPUs (AMD EPYC), summing to 17 min.", "r²SCAN relaxation in a fixed cell, 4 runs (spin-polarised, cell with vacuum): from 2.9 min (32 atoms, 25 k-points, 5 steps) to 20 min (96 atoms, 15 k-points, 6 steps) on 16 vCPUs (Intel Xeon), summing to 51 min.", "r²SCAN single point, 7 runs (spin-polarised): from 97 s (32 atoms, 384 k-points) to 29 min (96 atoms, 32 k-points, cell with vacuum) on 16 vCPUs, summing to 80 min.", "r²SCAN single point with band energies, 3 runs (spin-polarised, cell with vacuum): from 4.0 min (32 atoms, 64 k-points, bands at 20 k-points) to 40 min (96 atoms, 32 k-points, bands at 17 k-points) on 16 vCPUs (Intel Xeon), summing to 68 min.", "Together these used 58 vCPU-hours.", "These runs were for 4 cuts of its faces together."]}}